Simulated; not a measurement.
{"formula": "ZnSe", "space_group": "F-43m", "property": "the optical frequencies, with the atoms that move in each", "method": {"name": "lattice dynamics at Γ, starting from the crystal as relaxed in r²SCAN+D4", "program": "our DFT code", "run_in": "r²SCAN+D4", "as_run": ["Our DFT code calculated the vibrations at Γ from displacements in r²SCAN+D4, for the relaxed crystal."], "in_general": "The harmonic frequencies at the zone centre of the primitive cell are calculated in the ground state's own method and magnetic order, for a metal or an insulator. They leave out the longitudinal shift, anharmonicity and the rest of the zone, so they can't show that a crystal is stable. Against 15 or more crystals' measurements, r²SCAN's and HSE06's highest frequency was typically 2 or 3% off, more if soft. Our DFT code gives the force constants, or VASP the forces on displaced atoms, from which our own scripts take them. The scripts impose the crystal's symmetry and the acoustic sum rule, and find the modes."}, "notes": ["Our DFT code calculated the vibrations at Γ from displacements in r²SCAN+D4, for the relaxed crystal."], "values": {"lowest_optical_vibration_at_Γ_in_cm⁻¹": 208, "highest_vibration_at_Γ_without_the_longitudinal_shift_in_cm⁻¹": 208}, "structure": {"cell": {"a": 5.645}, "sites": [["Zn", "4a", 0, 0, 0], ["Se", "4c", 0.25, 0.25, 0.25]], "relaxed_in": "r²SCAN+D4", "starting_structure": "a measured one from the Crystallography Open Database"}, "notes_on_the_results": {"notes": ["Optical vibrations at Γ in cm⁻¹: 208 (×3). Its kinetic energy is 55% Zn and 45% Se. In a polar crystal these are the transverse frequencies.", "Each element's frequency in cm⁻¹, if one of its atoms moved in every primitive cell, all in step, with the other atoms held, as a root mean square over sites and directions: Zn 154 and Se 140. That leaves out the forces between an atom and its own copies, the nearest 4.0 Å away, so an atom that moved alone could be far faster. The root mean square of all the frequencies at Γ, with the three acoustic ones as zero, is 147 cm⁻¹."]}, "run_times": {"this_calculation": ["Our DFT code, r²SCAN+D4 finite-difference Γ-point phonons with their ground state (2 atoms, 7×7×7 k-mesh): 4 s on 4 vCPUs (Intel Xeon)."]}}